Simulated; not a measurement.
{"formula": "Y6CTe3S2", "space_group": "C2/m", "property": "Bader charges", "method": {"name": "r²SCAN, with Bader's analysis of the density", "program": "our DFT code", "known_error": "In our tests on over 100 crystals, our DFT code's and VASP's mean charges of an element differed by 0.01 e in the median, and by about 0.3 e at most, in perchlorates, where our DFT code's match a calculation with all the electrons."}, "notes": ["A Bader charge is not an oxidation state: in a salt it's usually smaller, and in an alloy it also counts how the atoms share the space.", "Our own script averages the atoms' charges, and gives any maximum of the density on a bond between two like atoms of a non-metal or metalloid to those atoms.", "Electrons between the atoms, as in an electride, count as an atom's unless the density has a maximum there.", "The values leave out spin–orbit coupling."], "values": {"mean_charges_e": {"Y": 1.7, "C": -2.52, "Te": -1.41, "S": -1.72}, "mean_basin_volumes_Å3": {"Y": 16.1, "C": 23.1, "Te": 38.4, "S": 27.9}}, "structure": {"cell": {"a": 6.96, "b": 12.046, "c": 7.311, "beta": 108.45}, "sites": [["Y", "4i", 0.2382, 0, 0.7974], ["Y", "8j", 0.2191, 0.1535, 0.1973], ["C", "2a", 0, 0, 0], ["Te", "2d", 0, 0.5, 0.5], ["Te", "4h", 0, 0.1734, 0.5], ["S", "4g", 0, 0.3344, 0]], "relaxed_in": "r²SCAN", "starting_structure": "a calculated one from the Alexandria database"}, "ground_state": {"method": "r²SCAN", "program": "our DFT code", "energy_above_hull_meV_per_atom": 16, "magnetic_order": "none"}, "run_times": {"this_property": ["Our DFT code, r²SCAN single point with Bader charges (12 atoms, 288 k-points): 17 s on 16 vCPUs (AMD EPYC)."]}}